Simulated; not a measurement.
{"material": "Fm-3m HoTe(100) on I-43d Y₂C₃(100)", "family": "joints between two conductors", "design": {"substrate": "Y2C3", "film": "HoTe", "fit": 1}, "method": "One abrupt interface between two stoichiometric slabs in vacuum, at 0 K, with the film strained to the substrate. Indices are on the axes of each space group's standard setting. Each crystal was relaxed beforehand in r²SCAN+rVV10 in VASP. The learned potential PET-MAD ranked its faces and endings, and with D3 chose the arrangement, and but for magnetic metals and some other magnets set the film's thinning and inner displacements and each slab's far face, which DFT holds as they are. r²SCAN+rVV10 in our DFT code (PAW, 480 eV, dipole correction) relaxed up to 6 Å on each side of the interface, and the same atoms of each slab alone, for up to three pairs of endings. The values are those of the pair with the highest work of separation less the cost of its two cuts, which is the potential's less what the bare slabs gain in DFT.", "check_against_measurements": {"summary": "The works were compared with published values for 30 pairs. The 6 pairs of solid elements, whose values rest on estimated surface energies, were 0.27 J/m² off (root mean square), but the 24 of a metal on a carbide, nitride or boride, mostly measured as liquid drops and then raised by 28% (the median by which the solid metals' calculated surface energies exceed their liquids' measured surface tensions), were 1.3 J/m² too high on average, and their differences hardly beat predicting none (1.15 against 1.26 J/m²). The work functions of 41 faces, nearly all of elements, were 0.31 eV off, and 0.11 eV too low on average. Works between other compounds, and the distance, are unchecked. About a fifth of the library was added after this comparison: most of its magnets, ordered alloys and semimetals, every crystal of over 24 atoms, and those with Pr, Nd or a noble gas.", "properties": {"work of separation": {"bar": "missed, with an error in a change of 1.18 J/m², against a bar of 0.45 and 1.44 for predicting no change", "least_change_taken_as_resolved": "1.45 J/m²"}, "contact potential": {"bar": "missed, with an error in a change of 0.41 eV, against a bar of 0.30 and 0.82 for predicting no change", "least_change_taken_as_resolved": "0.45 eV"}}}, "known_limit": "Where our DFT code holds a lanthanide's 4f shell in the core, it uses pslibrary's PAW files with an added f projector. That projector was set by agreement with VASP, so a repeat in VASP isn't wholly independent.", "warnings": ["The 4f electrons of Ho are held in the core, as for a trivalent atom, by pslibrary's PAW files with an added f projector that was set by agreement with VASP.", "Nothing tests how far the two crystals would react in time, or whether this interface could be grown. Other faces, endings or oxygen contents can give very different values."], "caution": "Some of these results are doubtful; see the notes after them.", "substrate": {"formula": "Y2C3", "space_group": "I-43d", "lattice_lengths_A": [8.221, 8.221, 8.221], "face": "(100)", "cells_in_the_ending": 1, "outer_planes_before_relaxing": "Y₂C, Y₂C at 1.3 Å, C₄ at 1.7 Å, Y₂C at 2.1 Å", "on_the_relaxed_bare_face": "each element's outermost atom lies at a depth of 0.0 Å for Y and 0.5 Å for C", "bare_work_function_eV": 2.92}, "film": {"formula": "HoTe", "space_group": "Fm-3m", "lattice_lengths_A": [6.089, 6.089, 6.089], "face": "(100)", "cells_in_the_ending": 1, "outer_planes_before_relaxing": "HoTe, HoTe at 3.0 Å", "on_the_relaxed_bare_face": "each element's outermost atom lies at a depth of 0.0 Å for Te and 0.9 Å for Ho", "note": "The lattice lengths are the unstrained crystal's, and the bare levels the strained film's.", "bare_work_function_eV": 3.58}, "fit": "4 cells of HoTe(100) on 1 of Y₂C₃(100), with [01-1] along [001], in 67.6 Å² and 92 atoms; the film is strained by −4.5% and −4.5% in the plane and +0.4% along its normal", "values": {"work_of_separation_J_per_m2": 0.99, "shortest_distance_across_A": 2.38, "contact_potential_eV": 0.66}, "standard_errors": {}, "definitions": {"work_of_separation_J_per_m2": "The energy to part the interface into two relaxed slabs, with the film still strained.", "shortest_distance_across_A": "The shortest distance between an atom of the substrate and one of the film.", "contact_potential_eV": "The film's work function less the substrate's, on the bare faces that join."}, "search": ["the learned potential PET-MAD, with D3's dispersion, relaxed 30 placings of 3 pairs of endings, and has a work of separation of 1.06 J/m² for this one", "Y₂C₃ ends, before relaxing and in one cell of its face, in Y₂C, Y₂C at 1.3 Å, C₄ at 1.7 Å, Y₂C at 2.1 Å", "HoTe ends, before relaxing and in one cell of its face, in HoTe, HoTe at 3.0 Å", "the potential has no spin, and was given Y in place of Ho"], "other_endings": ["in the same DFT with Y₂C₃ ending in C₄, Y₂C at 0.4 Å, Y₂C at 1.7 Å, C₄ at 2.1 Å, which ranks 0.05 J/m² behind: contact potential −0.14 eV and work of separation 1.00 J/m², with a bare work function of 3.71 eV for Y₂C₃ and Ho–C nearest across (its joined cell's furthest atom, of Ho, moved 1.45 Å; less sure, for a rearranged joined cell and a slab that may have changed form)", "in the same DFT with Y₂C₃ ending in C₂, Y₂C at 0.4 Å, Y₂C at 1.7 Å, C₄ at 2.1 Å, which ranks 0.18 J/m² behind: contact potential +0.72 eV and work of separation 0.83 J/m², with a bare work function of 2.86 eV for Y₂C₃ and Ho–C nearest across (its joined cell's furthest atom, of Te, moved 0.84 Å; less sure, for a slab that may have changed form)"], "bonding": "shortest distance across 2.38 Å (Ho–C, the film's atom first); contacts within 1.17 times their covalent radii and 0.7 Å of both atoms' shortest: Ho–C 1.5 per nm² at 2.38 Å, Te–Y 8.9 per nm² at 2.97–3.62 Å, Ho–Y 1.5 per nm² at 3.66 Å", "structure": {"cell_A": [[8.221, 0.0, 0.0], [0.0, 8.221, 0.0], [0.0, 0.0, 38.4]], "symbols": "C C C C C Y Y Y Y C C C C C C Y Y Y Y C C C C C C Y Y Y Y C C C C C C Y Y Y Y C C C C C C Y Y Y Y C C C C C C Y Y Y Y C Ho Te Ho Te Ho Te Ho Te Ho Te Ho Te Ho Te Ho Te Ho Te Ho Te Ho Te Ho Te Ho Te Ho Te Ho Te Ho Te", "substrate_atoms": 60, "positions_from_the_learned_potential_A": [[7.74, 2.02, 7.18], [4.6, 6.19, 7.18], [6.58, 1.66, 6.84], [5.76, 6.55, 6.85], [2.06, 8.21, 7.22], [7.81, 7.75, 7.4], [4.53, 0.47, 7.4], [1.53, 2.49, 8.56], [2.59, 5.74, 8.57], [2.07, 0.01, 8.52], [0.04, 5.83, 9.16], [4.07, 2.39, 9.15], [0.33, 4.6, 8.8], [3.8, 3.62, 8.8], [6.17, 8.22, 9.32], [5.76, 5.79, 9.43], [6.57, 2.43, 9.43], [3.69, 0.43, 10.64], [0.42, 7.8, 10.64], [6.16, 0.0, 10.67], [3.78, 6.13, 10.8], [0.33, 2.08, 10.77], [2.46, 6.27, 11.03], [1.65, 2.01, 11.03], [6.17, 4.11, 11.37], [3.68, 3.69, 11.44], [0.43, 4.52, 11.44], [5.75, 6.58, 12.66], [6.58, 1.64, 12.66], [6.17, 4.11, 12.72], [4.11, 1.69, 13.08], [0.0, 6.53, 13.08], [4.11, 0.36, 13.08], [0.0, 7.86, 13.08], [2.07, 4.12, 13.44], [1.69, 1.65, 13.51], [2.42, 6.58, 13.48], [7.76, 4.53, 14.7], [4.51, 3.71, 14.7], [2.03, 4.12, 14.79], [7.82, 2.08, 15.33], [4.46, 6.14, 15.32], [6.49, 2.02, 15.14], [5.79, 6.22, 15.12], [2.1, 0.09, 15.59], [7.8, 7.81, 15.53], [4.57, 0.41, 15.46], [1.56, 2.48, 16.65], [2.46, 5.81, 16.6], [1.77, 0.01, 16.91], [8.21, 5.7, 17.1], [4.0, 2.46, 17.19], [7.9, 4.44, 17.35], [4.31, 3.74, 17.32], [6.1, 8.21, 17.58], [5.71, 5.75, 17.56], [6.49, 2.44, 17.59], [3.73, 0.41, 18.51], [0.24, 7.75, 18.61], [6.09, 8.21, 18.94], [8.14, 2.04, 30.62], [6.08, 4.1, 31.56], [6.08, 4.09, 28.43], [8.13, 2.04, 27.5], [8.14, 2.04, 23.92], [6.07, 4.09, 24.76], [6.06, 4.08, 21.69], [0.0, 2.1, 20.69], [4.02, 2.04, 30.62], [1.97, 4.1, 31.56], [1.97, 4.09, 28.43], [4.02, 2.04, 27.5], [4.01, 2.04, 24.02], [1.98, 4.08, 24.89], [1.97, 4.09, 21.85], [3.97, 2.13, 20.94], [8.14, 6.15, 30.62], [6.08, 8.21, 31.56], [6.08, 8.2, 28.43], [8.13, 6.15, 27.5], [8.16, 6.13, 24.1], [6.08, 8.2, 24.58], [6.06, 8.2, 21.28], [8.17, 6.06, 21.05], [4.02, 6.15, 30.62], [1.97, 8.21, 31.56], [1.97, 8.2, 28.43], [4.02, 6.15, 27.5], [4.01, 6.14, 23.9], [1.98, 8.21, 24.84], [1.98, 8.2, 21.78], [3.92, 6.08, 20.64]], "relaxed_positions_A": [[7.74, 2.02, 7.18], [4.6, 6.19, 7.18], [6.58, 1.66, 6.84], [5.76, 6.55, 6.85], [2.06, 8.21, 7.22], [7.81, 7.75, 7.4], [4.53, 0.47, 7.4], [1.53, 2.49, 8.56], [2.59, 5.74, 8.57], [2.07, 0.01, 8.52], [0.04, 5.83, 9.16], [4.07, 2.39, 9.15], [0.33, 4.6, 8.8], [3.8, 3.62, 8.8], [6.17, 8.22, 9.32], [5.76, 5.79, 9.43], [6.57, 2.43, 9.43], [3.69, 0.43, 10.64], [0.42, 7.8, 10.64], [6.16, 0.0, 10.67], [3.78, 6.13, 10.8], [0.33, 2.08, 10.77], [2.46, 6.27, 11.03], [1.65, 2.01, 11.03], [6.17, 4.11, 11.37], [3.68, 3.69, 11.44], [0.43, 4.52, 11.44], [5.75, 6.58, 12.66], [6.58, 1.64, 12.66], [6.17, 4.11, 12.72], [4.11, 1.69, 13.08], [0.0, 6.53, 13.08], [4.11, 0.36, 13.08], [0.0, 7.86, 13.08], [2.06, 4.11, 13.44], [1.66, 1.66, 13.48], [2.45, 6.56, 13.47], [7.86, 4.5, 14.7], [4.48, 3.72, 14.7], [2.06, 4.11, 14.81], [7.82, 2.1, 15.22], [4.51, 6.13, 15.23], [6.51, 1.83, 15.12], [5.83, 6.39, 15.12], [2.06, 0.0, 15.51], [7.81, 7.8, 15.51], [4.52, 0.43, 15.5], [1.64, 2.42, 16.63], [2.48, 5.8, 16.63], [2.06, -0.0, 16.89], [8.28, 5.74, 17.24], [4.06, 2.49, 17.25], [7.91, 4.46, 17.33], [4.44, 3.76, 17.33], [6.17, 8.22, 17.71], [5.76, 5.75, 17.53], [6.58, 2.47, 17.53], [3.8, 0.46, 18.6], [0.31, 7.76, 18.6], [6.17, 8.22, 19.04], [8.21, 2.05, 30.46], [6.16, 4.11, 31.4], [6.16, 4.1, 28.27], [8.21, 2.05, 27.34], [8.21, 2.07, 23.92], [6.15, 4.11, 24.76], [6.15, 4.11, 21.7], [0.08, 2.1, 20.7], [4.1, 2.05, 30.46], [2.05, 4.11, 31.4], [2.05, 4.1, 28.27], [4.1, 2.05, 27.34], [4.09, 2.07, 24.06], [2.04, 4.11, 24.85], [2.05, 4.11, 21.83], [4.06, 2.12, 21.05], [8.21, 6.16, 30.46], [6.16, 8.22, 31.4], [6.16, 8.21, 28.27], [8.21, 6.16, 27.34], [8.21, 6.14, 24.05], [6.15, 8.21, 24.62], [6.16, 8.21, 21.42], [8.25, 6.08, 21.03], [4.1, 6.16, 30.46], [2.05, 8.22, 31.4], [2.05, 8.21, 28.27], [4.1, 6.16, 27.34], [4.1, 6.14, 23.92], [2.04, 8.21, 24.8], [2.04, 8.21, 21.79], [4.01, 6.12, 20.69]], "largest_force_eV_per_A": 0.04}, "notes_on_the_results": {"warnings": ["In the joined cell, through much of the slab of HoTe, some distances between neighbours have changed by about 0.4 Å beyond any strain, so it may no longer have the structure that is named."]}, "run_times": ["structure search with the learned potential PET-MAD and D3 (92 atoms): 376 s on 16 vCPUs (AMD EPYC).", "r²SCAN+rVV10 relaxation of a slab in our DFT code, 7 runs (32 to 92 atoms): 40 to 345 s each on 16 vCPUs (AMD EPYC, Intel Xeon).", "r²SCAN+rVV10 single point of a slab in our DFT code, 7 runs (32 to 92 atoms): 28 to 256 s each on 16 vCPUs (AMD EPYC, Intel Xeon)."]}